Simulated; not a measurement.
{"formula": "Sc3TiN4", "space_group": "Cmmm", "property": "plasma frequency and Fermi velocity", "method": {"name": "r²SCAN", "program": "The DFT code and BoltzTraP2 26.3.1", "known_error": "In our tests on 28 metals, its plasma frequencies missed the measured ones by 13% in the median and were mostly too high, most of all in the magnets Fe and FeSn, at 1.7 and 2.6 times the measured."}, "notes": ["BoltzTraP2 interpolated the bands from 1024 irreducible k-points. The sums over the Fermi surface are at 300 K, without spin–orbit coupling. The plasma frequency is Drude's, unscreened. All electrons are taken to have one mean free path λ, which isn't calculated. Correlations that make electrons heavier are left out."], "structure": {"cell": {"a": 6.262, "b": 8.827, "c": 3.123}, "sites": [["Sc", "2a", 0, 0, 0], ["Sc", "4f", 0.25, 0.25, 0.5], ["Ti", "2b", 0.5, 0, 0], ["N", "4h", 0.2601, 0, 0.5], ["N", "4i", 0, 0.2561, 0]], "relaxed_in": "r²SCAN", "starting_structure": "a calculated one from the Alexandria database"}, "values": {"plasma_frequency_eV": 4.69, "rms_fermi_velocity_1e5_m_per_s": 7.15, "resistivity_times_mean_free_path_1e-16_ohm_m2": 16.1, "lowest_plasma_frequency_eV": 4.63, "highest_plasma_frequency_eV": 4.77, "resistivity_times_mean_free_path_along_best_axis_1e-16_ohm_m2": 15.6, "resistivity_times_mean_free_path_along_worst_axis_1e-16_ohm_m2": 16.9}, "ground_state": {"method": "r²SCAN", "program": "dft", "energy_above_hull_meV_per_atom": 3, "magnetic_order": "none"}, "notes_on_the_results": {"notes": ["The plasma frequency is 4.77 eV along c, 4.65 along a and 4.63 along b, with a root mean square of 4.69.", "The resistivity times λ is 15.6 × 10⁻¹⁶ Ω m² along c, 15.9 along a and 16.9 along b, with a harmonic mean of 16.1."]}, "run_times": {"this_property": ["r²SCAN single point with band energies (8 atoms, 540 k-points, bands at 152 k-points): 15 s on 4 vCPUs (AMD EPYC).", "r²SCAN single point with band energies, 4 runs (8 atoms, 540 k-points): from 7 s (bands at 320 k-points) to 10 s (bands at 1,024 k-points) on 16 vCPUs (AMD EPYC), summing to 33 s.", "BoltzTraP2, band interpolation and Boltzmann transport, 3 runs (8 atoms, 2 bands): from 5 s (152 irreducible k-points) to 7 s (1,024 irreducible k-points) on 4 vCPUs (AMD EPYC), summing to 18 s.", "Together these used 11 vCPU-minutes."]}}